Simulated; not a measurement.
{"formula": "SnGe2Se3", "space_group": "P2_1/m", "property": "relaxed structure and formation energy", "method": {"name": "r²SCAN+rVV10", "program": "dft", "known_error": "On layered crystals in our tests, it missed measured formation enthalpies by 0.08 eV per atom and volumes by 1.9% on average. Its competing phases and elements may have used any of our builds. Put on one zero, their energies agreed within 0.13 meV per atom in nine of ten, but about one magnetic run in fifty ended in another state."}, "notes": ["A learned potential took the relaxation's first steps, and DFT finished it. No distortion of lower symmetry was looked for, except any that an order of spins or orbitals brings, so the crystal may be unstable against one.", "The values with spin–orbit coupling rest on a further run, with no atom moved. All the others leave it out.", "The hull is built from a list of measured and predicted phases of these elements, in the same method. Most of those were relaxed by a learned potential and then loosely by DFT, which in a few left the potential's cell as it was.", "A label such as Ge1 counts that element's sites, in the structure's order.", "The formation energy is relative to grey Sn, diamond Ge and trigonal Se.", "Our list of phases has no other structure of this formula, so none was compared."], "caution": "Some of these results are doubtful; see the notes after them.", "values": {"formation_energy_eV_per_atom": -0.279, "energy_above_hull_meV_per_atom": 42, "cohesive_energy_eV_per_atom": 3.56, "band_gap_eV": 0.59, "gap_is_direct": false, "least_direct_gap_eV": 0.88, "density_g_per_cm3": 5.67, "volume_Å3_per_atom": 24.46, "magnetic_order": "none", "formation_energy_with_spin_orbit_eV_per_atom": -0.274, "band_gap_with_spin_orbit_eV": 0.58, "least_direct_gap_with_spin_orbit_eV": 0.85, "dimensions_of_bonding": 2, "is_polar": false, "nearest_neighbours_Å": {"Ge–Se": 2.56, "Sn–Se": 2.75}, "neighbours": {"Sn": "6 Se (3 at 2.75 to 2.81 and 3 at 3.27 to 3.48 Å) and 2 Ge at 3.42 Å [1 more Se at 3.92 Å]", "Ge1": "5 Se (1 at 2.57, 2 at 2.61 and 2 at 3.29 Å) [GeSe₃ trigonal pyramid; 1 more Se at 3.45 Å]", "Ge2": "5 Se (1 at 2.56, 2 at 2.60 and 2 at 3.28 Å) and 2 Sn at 3.42 Å [1 more Se at 3.56 Å]", "Se1": "4 Ge (2 at 2.61 and 2 at 3.28 Å) and 2 Sn at 2.81 and 3.27 Å", "Se2": "3 Ge (1 at 2.56 and 2 at 2.60 Å) and 2 Sn at 3.48 Å", "Se3": "3 Ge (1 at 2.57 and 2 at 3.29 Å) and 2 Sn at 2.75 Å"}, "shortest_distances_of_other_pairs_Å": {"Ge–Ge": 3.64, "Sn–Sn": 3.92}, "lowest_mixture_of_other_formulas": [{"formula": "GeSe", "space_group": "R-3m", "share_of_atoms": 0.667, "formation_energy_eV_per_atom": -0.242, "structure_is_from": "Alexandria"}, {"formula": "SnSe", "space_group": "Pnma", "share_of_atoms": 0.333, "formation_energy_eV_per_atom": -0.478, "structure_is_from": "the Materials Project"}], "energy_above_that_mixture_meV_per_atom": 42}, "structure": {"cell": {"a": 5.994, "b": 3.923, "c": 12.613, "beta": 81.78}, "sites": [["Sn", "2e", 0.0929, 0.25, 0.2585], ["Ge", "2e", 0.3339, 0.25, 0.9156], ["Ge", "2e", 0.3001, 0.25, 0.5908], ["Se", "2e", 0.5659, 0.25, 0.2195], ["Se", "2e", 0.7288, 0.25, 0.5422], ["Se", "2e", 0.9146, 0.25, 0.8932]], "relaxed_in": "r²SCAN+rVV10", "before_relaxation": {"source": "a calculated one from the Alexandria database", "space_group": "P2_1/m", "cell": {"a": 7.3, "b": 3.95, "c": 11.526, "beta": 103.14}, "sites": [["Sn", "2e", 0.0071, 0.25, 0.2879], ["Ge", "2e", 0.2565, 0.25, 0.9786], ["Ge", "2e", 0.4734, 0.25, 0.6302], ["Se", "2e", 0.6326, 0.25, 0.1442], ["Se", "2e", 0.7197, 0.25, 0.4948], ["Se", "2e", 0.8813, 0.25, 0.8498]]}}, "notes_on_the_results": {"notes": ["With a gap as narrow as this crystal's, r²SCAN+rVV10 can put the wrong valley lowest, as it does in Ge.", "The crystal's relaxation moved far from the starting structure.", "Through its 6 Se, Sn shares edges with 2 Sn and 6 Ge, and corners with 2 Sn (Sn–Se–Sn 161°) and 8 Ge. Through its 5 Se, each Ge shares edges with 3 Sn and 5 Ge, and corners with 4 Sn and 2 Ge (Ge–Se–Ge 150°).", "The strongest bonds, judged by their lengths, form layers and chains, and the shortest contact between those is Ge–Se at 3.28 Å.", "The GeSe in the mixture lies 29 meV per atom below a measured form, which is in space group Pnma (COD 1528768).", "No moments survive from a start with parallel spins.", "The band gap is indirect, from a point near k = (0.26, 0.01, −0.33) to a point near k = (0.5, 0.44, 0). The least direct gap lies at a point near k = (0.23, 0, −0.33). Here k is in the reciprocal axes of the conventional cell.", "At its size, the gap in r²SCAN+rVV10 is typically 20 to 40% too narrow, by our tests, and can be under half the real one."]}, "run_times": {"relaxation_and_ground_state": ["The learned potential PET-MAD, first guess at the structure, which DFT may not use (12 atoms): 23 s on 4 vCPUs (Intel Xeon).", "r²SCAN+rVV10 single point, 2 runs (12 atoms): 19 s (48 k-points) and 38 s (30 k-points, spin-polarised) on 4 vCPUs (Intel Xeon).", "r²SCAN+rVV10 relaxation, 3 runs (12 atoms): from 8 s (140 k-points, 2 steps) to 29 s (60 k-points, 25 steps) on 16 vCPUs (AMD EPYC), summing to 48 s.", "r²SCAN+rVV10 single point with band energies, 4 runs (12 atoms, 80 k-points): from 6 s (bands at 17 k-points) to 13 s (bands at 54 k-points) on 16 vCPUs, summing to 43 s.", "r²SCAN+rVV10 single point with band energies (12 atoms, 80 k-points, bands at 10 k-points): 31 s on 4 vCPUs (Intel Xeon).", "r²SCAN+rVV10+SOC single point with band energies (12 atoms, 48 k-points, bands at 15 k-points): 15 s on 16 vCPUs (AMD EPYC).", "Together these used 36 vCPU-minutes."]}}